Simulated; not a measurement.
{"property": "capture of carriers at a defect's level", "host": "zinc-blende GaAs", "formula": "GaAs", "space_group": "F-43m", "defect": "O on a site of As next to Si on a site of Ga", "symbol": "O_As–Si_Ga", "level": "(+1/0)", "series": ["Capture at the levels of O_As–Si_Ga in zinc-blende GaAs", "Capture at the (+1/0) level of O_As in zinc-blende GaAs, alone and with a neighbouring defect", "Capture at the (+1/0) level of Si_Ga in zinc-blende GaAs, alone and with a neighbouring defect"], "method": "Every value is calculated by DFT, and not measured, in our plane-wave PAW DFT code. Each is under its method's name: the screened hybrid HSE06; DD-r²SCAN, which is r²SCAN with a share of 1/ε∞ = 0.086 of unscreened exact exchange; the middle-range hybrid HISS; or plain r²SCAN, whose gap is too narrow. The cell has 216 sites, on r²SCAN's lattice, with one mean-value k-point and smooth cutoffs centred on 510 eV (HSE06 and HISS) and 540 eV (DD-r²SCAN and r²SCAN). The defect's runs and the band edges take large frozen cores for As. Each charge's start came from a search of many sites, shapes and spins in r²SCAN and HSE06, on an earlier build. HSE06 relaxed those starts. To find two states that a downhill path joins, one charge's structure is then given the other charge and relaxed. Each method relaxed both states at those spins, and followed each along the line through the minima, with closed shells kept unpolarised. Lower electronic states were searched for at both minima's structures, and not at the other points. The points take a looser SCF tolerance than the default, which moved a test's energy by under 0.2 meV. Where the carrier leaves its orbital on the defect, the difference of the two curves is extended as a straight line. Levels have Kumagai and Oba's correction (Phys. Rev. B 89, 195205), and count from that method's own band edges. The ions beyond the cell are added, as a second vibration that a point charge displaces, to the relaxation energies, Huang–Rhys factors, light, barriers and cross-sections. Cross-sections follow Alkauskas, Yan and Van de Walle (Phys. Rev. B 90, 075202), on each method's anharmonic curves. All take HSE06's electron–phonon coupling with the bands within 26 meV of the edge, uncorrected for the cell's charge, and a point charge's Sommerfeld factor at HSE06's harmonic mean mass. That analysis is by our own code. There is no spin–orbit coupling, dispersion term, vibrational entropy or narrowing of the gap by vibrations.", "lab_check": {"result": "This kind missed most of the marks that were set before it was compared with measurements. Only its levels passed. The figures are HSE06's, mostly for Si, Ge and GaN, and no gate oxide or silicon nitride was checked.", "levels": "Passed in HSE06 and DD-r²SCAN, and missed in the other two. 55 of 57 were found, and missed by 0.13 eV on average (10% of the gap), and by up to 0.67. DD-r²SCAN's missed by 0.13, HISS's by 0.18 and r²SCAN's by 0.28. Differences within a host missed by 0.14 eV, which is 90% of their mean size, though those over 0.2 eV had the right sign in 93% of pairs. The only three in oxides (Ga₂O₃ and ZnO) were all about 0.4 eV too shallow (34 to 71% of their depth). HSE06's gaps of GaN and AlN are 8% too narrow, and the other hybrids' 5 to 16% too wide. Oxides' gaps may be further off.", "relaxation_energies": "Missed. 20 were too large by 0.17 eV on average (53% of the measured mean), as an offset and not a factor, and the other hybrids' were larger still. In GaN about 0.07 eV of that comes from how the measured ones are defined. Changes within a host were good to 28%, and those over 0.1 eV had the right sign in 96% of pairs. Ten phonon energies were 37% too low, largely as they leave out the ions beyond the cell.", "light": "Missed. All 16 energies were too low, by 0.45 eV on average (17%; DD-r²SCAN's missed by 12% and HISS's by 11%) and by up to 1.3 in ZnO, though changes over 0.2 eV within a host all had the right sign. Ten widths in GaN were within 11% on average, but their order was unreliable.", "cross_sections": "Missed badly. 30 of 44 got a value. The 16 that release under three times their relaxation energy were off by a median factor of 10, and by up to 10⁵. The other 14 were off by a median factor of about 6,000, and by up to 10¹⁰ or more, nearly all too low, as were all 7 at attractive centres.", "barriers": "Missed. The cross-sections' own had a value for only 11, which missed by 0.02 eV on average, or as much as their size. Of the 16 classical barriers on the curves, 8 were under 0.1 eV, and the rest were 0.12 to 2.3 eV. So a high barrier or a small cross-section here doesn't show that the real capture is slow."}, "known_error": "A random sample, of 69 levels of 25 defects, was repeated in HSE06 in a cell about twice as large, at one k-point. In gaps over 2 eV the levels moved by 0.3% of the gap on average, the relaxation energies by 1.5% of their mean and the barriers by 5% of theirs. In narrower gaps those were 1.3%, 7% and 27%, the last mostly in a few cases. Cross-sections typically moved under twofold, but at worst by over 10⁵ (in Ge). By the later, fuller set of those repeats, about one in nine distances between the minima, and one in seven Huang–Rhys factors, moved by 10% or more. Searching 26 crossings in all coordinates changed their barriers by about 20% of their mean, and lowered 5 by over 0.1 eV. In a small cell, VASP's HSE06 repeated 172 sums of the two relaxation energies to 0.3% of their mean in the wider gaps, and to 0.5% in the narrower. In one more it ended in another electronic state, and was 55% higher. A barrier that rests on an extended curve is rough. Searching 61 defects again, with three times the random moves, found a lower state at 7 of their 183 stable charges (4%).", "definitions": "Q is the mass-weighted distance along the straight line from the higher charge's minimum (x = 0) to the lower's (x = 1). A charge's relaxation energy is its energy at the other's structure above its own minimum. Its phonon energy is from the cell's curvature along Q about that minimum, and its Huang–Rhys factor counts the phonons in its relaxation. A barrier on the curves is the least classical energy at which the two states meet, with the carrier at its band's edge. Tunnelling or a crossing off the line can make a real activation energy far lower, and a repulsive centre's field adds to it. Marcus's is (released − λ)²/4λ, for the mean relaxation energy λ, where the two are within twofold. A capture is inverted if it releases more than the final charge's relaxation energy. Light's energies are vertical ones, between the level and that band's edge. They're given where they lie in the gap and both charges keep the carrier on the defect, and don't show that it glows. A width is at half height, for a Gaussian. It takes one vibration along the line for all those in the cell, and so is narrower than they would give wherever soft and stiff ones both take part. A cross-section is for direct capture by many phonons alone, into one final structure, and is the coefficient over √(3kT/m), with the density-of-states mass. It leaves out capture through excited or hydrogen-like states, other vibrations, Auger capture and light, so a real one can be far larger. The carrier is taken to be in its band, though many oxides trap holes by themselves. A host's atom between the sites, with an empty site beside it, has sometimes just swung aside by about 1 Å, with its bonds whole. A small v is a vacancy.", "notes_with_values_in_HSE06_unless_they_name_another_method": ["Some of these results are doubtful; see the notes after them."], "band_gap_eV": {"HSE06": 1.35, "DD-r²SCAN": 1.35, "HISS": 1.72, "r²SCAN": 0.96}, "level_above_valence_band_eV": {"HSE06": 0.33, "DD-r²SCAN": 0.37, "HISS": 0.64, "r²SCAN": 0.14}, "distance_between_the_minima_u½Å": {"HSE06": 10.25, "DD-r²SCAN": 10.41, "HISS": 10.67, "r²SCAN": 10.04}, "longest_move_of_an_atom_Å": {"HSE06": 0.87, "DD-r²SCAN": 0.89, "HISS": 0.92, "r²SCAN": 0.84}, "part_of_each_relaxation_energy_from_ions_beyond_the_cell_eV": 0.01, "states": [{"charge": 1, "net_spin_μB": 1, "structure_in_HSE06": "One O lies 0.93 Å from a 4-fold site of As, with 1 Si at 1.62 Å and 1 Ga at 1.96 Å. One Si lies 0.31 Å from a 4-fold site of Ga, with 1 O at 1.62 Å and 3 As at 2.38 to 2.48 Å. Those two atoms are 1.62 Å apart.", "relaxation_is_a_rough_one_from_an_extended_curve_in": "HSE06, DD-r²SCAN, HISS and r²SCAN", "relaxation_energy_eV": {"HSE06": 0.72, "DD-r²SCAN": 0.73, "HISS": 0.92, "r²SCAN": 0.57}, "phonon_energy_meV": {"HSE06": 9, "DD-r²SCAN": 9, "HISS": 10, "r²SCAN": 9}, "Huang_Rhys_factor": {"HSE06": 79.0, "DD-r²SCAN": 76.0, "HISS": 88.0, "r²SCAN": 63.0}}, {"charge": 0, "net_spin_μB": 0, "structure_in_HSE06": "One O lies between the sites, with 1 Si at 1.61 Å and 1 Ga at 1.95 Å. One Si lies 0.35 Å from a 4-fold site of Ga, with 1 O at 1.61 Å and 3 As at 2.37 to 2.50 Å. A 4-fold site of As is empty, 1.12 Å from the O and 2.38 Å from the Si. Those two atoms are 1.61 Å apart. Of the host's other atoms, these have drawn together: Ga–Ga from 4.01 to 2.75 Å.", "relaxation_energy_eV": {"HSE06": 0.89, "DD-r²SCAN": 0.86, "HISS": 0.9, "r²SCAN": 0.8}, "phonon_energy_meV": {"HSE06": 16, "DD-r²SCAN": 16, "HISS": 16, "r²SCAN": 15}, "Huang_Rhys_factor": {"HSE06": 55.0, "DD-r²SCAN": 54.0, "HISS": 56.0, "r²SCAN": 51.0}}], "electron_capture": {"reaction": "O_As–Si_Ga(+1) + e⁻ → O_As–Si_Ga(0)", "centre": "attractive", "energy_released_eV": {"HSE06": 1.02, "DD-r²SCAN": 0.97, "HISS": 1.08, "r²SCAN": 0.82}, "barrier_on_the_curves_eV": {"HSE06": 0.02, "DD-r²SCAN": 0.02, "HISS": 0.05, "r²SCAN": 0.0}, "Marcus's_barrier_eV": {"HSE06": 0.01, "DD-r²SCAN": 0.01, "HISS": 0.01, "r²SCAN": 0.01}, "emitted_light_eV": {"HSE06": 0.13, "DD-r²SCAN": 0.11, "HISS": 0.18}, "its_width_at_0_K_eV": {"HISS": 0.12}, "no_cross_section": "No usable electron–phonon coupling was obtained."}, "hole_capture": {"reaction": "O_As–Si_Ga(0) + h⁺ → O_As–Si_Ga(+1)", "centre": "neutral", "energy_released_eV": {"HSE06": 0.33, "DD-r²SCAN": 0.37, "HISS": 0.64, "r²SCAN": 0.14}, "barrier_rests_on_an_extended_curve_in": "HSE06 and DD-r²SCAN", "barrier_on_the_curves_eV": {"HSE06": 0.1, "DD-r²SCAN": 0.09, "HISS": 0.06, "r²SCAN": 0.16}, "Marcus's_barrier_eV": {"HSE06": 0.07, "DD-r²SCAN": 0.06, "HISS": 0.02, "r²SCAN": 0.11}, "absorbed_light_that_frees_the_carrier_eV": {"HSE06": 1.22, "DD-r²SCAN": 1.24, "HISS": 1.54, "r²SCAN": 0.94}, "direct_multiphonon_cross_section_at_300_K_cm²": {"HSE06": 2.3e-16, "DD-r²SCAN": 4.3e-16, "HISS": 1.7e-15, "r²SCAN": 2e-17}, "its_range_among_the_hybrids_in_decades": 0.9, "in_HSE06": {"coupling_eV_per_u½Å": 0.0043, "coupling_taken_at": "O_As–Si_Ga(+1)", "Sommerfeld_factor_at_300_K": 1.0, "coefficient_at_300_K_cm³_per_s": 3.5e-09, "cross_section_cm²": {"150 K": 9.9e-18, "450 K": 5.7e-16}, "its_activation_energy_near_300_K_eV": 0.08}}, "agreement_between_methods": {"the_level_lies": {"in the gap's lower half": "HSE06, DD-r²SCAN, HISS and r²SCAN"}, "the_lower_barrier_on_the_curves_is": {"the electron's": "HSE06, DD-r²SCAN and r²SCAN", "neither, within 0.05 eV or both too high": "HISS"}, "the_electron's_capture_is": {"inverted": "HSE06, DD-r²SCAN, HISS and r²SCAN"}, "the_hole's_capture_is": {"not inverted": "HSE06, DD-r²SCAN, HISS and r²SCAN"}, "range_of_λ_among_the_hybrids_as_percent_of_its_mean": 14}, "atoms_in_HSE06": {"orbital_that_takes_the_carrier": "By Löwdin's projections at x = 0.5 and one k-point, which can make like atoms differ, it has 28% on Ga2 (mostly p) and 21% on Ga3 (mostly p), and 14% on the half of the atoms that is furthest from the defect.", "bonds_and_near_distances_that_change_most_Å_from_+1_to_0": ["Ga3–Ga2 4.148 → 2.753", "Ga3–As4 2.418 → 2.704", "Ga2–As5 2.483 → 2.704", "Ga3–As6 2.402 → 2.483", "Ga3–As7 2.402 → 2.478", "Ga4–As9 2.453 → 2.502"], "columns": "atom | place at x = 0, in Å from the defect's middle | move to x = 1, in Å | moments at x = 0 and 1, in μB | Bader charges likewise", "nearest_atoms": ["O1 | -0.55 0.51 -0.32 | 0.04 0.07 0.20 | 0.05 0.00 | -1.57 -1.57", "Si1 | 0.55 -0.51 0.32 | 0.02 0.01 0.11 | 0.02 0.00 | 1.97 1.99", "Ga1 | -1.81 1.89 0.26 | -0.03 0.03 0.11 | 0.03 0.00 | 1.10 1.10", "As1 | -0.63 -2.09 1.65 | 0.00 -0.02 0.03 | 0.00 0.00 | -0.94 -0.96", "As2 | 2.14 0.70 1.62 | 0.04 0.00 0.06 | 0.00 0.00 | -0.93 -0.96", "As3 | 2.00 -1.92 -1.12 | -0.02 0.02 0.02 | 0.00 0.00 | -0.84 -0.84", "Ga2 | 0.67 2.10 -2.66 | -0.37 -0.38 -0.09 | 0.36 0.00 | 0.62 0.62", "Ga3 | -2.24 -0.85 -2.86 | 0.60 0.62 0.11 | 0.07 0.00 | 0.76 0.62", "As4 | -3.48 -2.10 -1.20 | 0.22 0.23 -0.13 | 0.00 0.00 | -0.80 -0.77", "As5 | 2.13 3.52 -1.25 | -0.19 -0.19 -0.08 | 0.04 0.00 | -0.80 -0.77", "As6 | -0.62 -2.11 -4.09 | -0.03 0.05 0.00 | 0.01 0.00 | -0.80 -0.81", "As7 | -3.51 0.78 -4.10 | 0.03 -0.03 0.00 | 0.01 0.00 | -0.80 -0.82", "As8 | -0.65 3.59 -4.09 | -0.03 -0.04 -0.01 | 0.07 0.00 | -0.81 -0.82", "Ga4 | -4.91 -3.53 -2.64 | 0.13 0.13 0.03 | 0.00 0.00 | 0.81 0.81", "As9 | -6.32 -4.94 -1.21 | 0.06 0.06 -0.03 | 0.00 0.00 | -0.81 -0.81"]}, "curves_in_HSE06": {"columns": "x | Q in u½Å | the cell's energy in eV above its own minimum, of O_As–Si_Ga(+1) | of O_As–Si_Ga(0). Brackets mark a point that the curve leaves out, as one charge's electrons are changing their state there or before it, and a dash one that wasn't obtained.", "points": ["-1.30 | -13.27 | 2.464 | –", "-0.96 | -9.85 | 1.396 | (2.584)", "-0.67 | -6.87 | 0.641 | 1.867", "-0.35 | -3.55 | 0.151 | 1.286", "0.00 | 0.00 | 0.000 | 0.876", "0.12 | 1.28 | 0.014 | 0.751", "0.25 | 2.56 | 0.053 | 0.627", "0.38 | 3.84 | 0.112 | 0.501", "0.50 | 5.12 | 0.190 | 0.373", "0.62 | 6.40 | 0.286 | 0.247", "0.75 | 7.68 | 0.397 | 0.130", "0.88 | 8.97 | (0.483) | 0.039", "1.00 | 10.25 | (0.485) | 0.000", "1.25 | 12.80 | (0.768) | 0.276", "1.35 | 13.83 | (1.139) | 0.647", "1.47 | 15.08 | (1.965) | 1.474", "1.58 | 16.15 | (3.182) | 2.692"]}, "host_crystal": {"primitive_cell_Å": ["2.8340 -2.8341 0.0000", "-2.8340 0.0000 -2.8340", "2.8340 2.8341 0.0000"], "supercell_matrix": [[3, 6, 3], [3, 0, 3], [3, 0, -3]], "nearest_image_Å": 17, "means_over_directions_in_r²SCAN": {"optical_permittivity": 11.67, "static_permittivity": 13.6, "mean_longitudinal_optical_phonon_meV": 36}, "masses_of_one_band_and_valley_in_HSE06": {"electron": {"density_of_states": 0.061, "harmonic_mean": 0.061}, "hole": {"density_of_states": 0.58, "harmonic_mean": 0.13}}}, "notes_on_the_results": {"notes_with_values_in_HSE06_unless_they_name_another_method": ["O_As–Si_Ga(+1) is never the lowest charge (a negative U), by at least 0.27 eV: +2 and 0 are equal at 0.60 eV from the valence band's edge.", "In O_As–Si_Ga(0), O has left its site.", "When the lowest O_As–Si_Ga(0) was given a hole, a carrier stayed spread over the cell as it relaxed.", "In HSE06, DD-r²SCAN, HISS and r²SCAN an atom moves by over 0.6 Å, so one straight vibration describes the change only roughly.", "In this host bonds that should be equal can come out slightly unequal. "]}, "run_times": ["HSE06 relaxation and search for lower electronic states in our DFT code, 4 runs (216 atoms): 48 to 70 s each on one H100.", "HSE06 in our DFT code: both charges' relaxations, the points of both curves, and the searches for lower electronic states (216 atoms): 744 s on one H100.", "HSE06 relaxation of the perfect supercell, and band edges in the primitive cell, in our DFT code (216 atoms): 16 s on one H100.", "HSE06 electron–phonon couplings with the band edges in our DFT code (216 atoms): 396 s on one H100.", "DD-r²SCAN in our DFT code: both charges' relaxations, the points of both curves, and the searches for lower electronic states (216 atoms): 977 s on one H100.", "DD-r²SCAN relaxation of the perfect supercell, and band edges in the primitive cell, in our DFT code (216 atoms): 33 s on one H100.", "HISS in our DFT code: both charges' relaxations, the points of both curves, and the searches for lower electronic states (216 atoms): 826 s on one H100.", "HISS relaxation of the perfect supercell, and band edges in the primitive cell, in our DFT code (216 atoms): 32 s on one H100.", "r²SCAN in our DFT code: both charges' relaxations, the points of both curves, and the searches for lower electronic states (216 atoms): 4,942 s on 32 vCPUs (Intel Xeon 6975P-C).", "r²SCAN relaxation of the perfect supercell, and band edges in the primitive cell, in our DFT code (216 atoms): 182 s on 32 vCPUs (Intel Xeon)."]}